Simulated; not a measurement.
{"formula": "Pb3Bi(PO4)3", "space_group": "Cc", "property": "relaxed structure and ground state", "method": {"name": "rVV10", "program": "VASP 6.6.1", "in_general": "The crystal is relaxed with density functional theory in VASP, a plane-wave PAW code, using rVV10, a nonlocal van der Waals functional, with spin. DFT starts from a learned potential's guess (PET-MAD or PET-OMat) where that lies near the starting structure, and from the starting structure too where the guess goes far. A few collinear magnetic orders are tried wherever a moment survives, and the relaxation keeps the starting symmetry unless such an order lowers it. All this is at 0 K, for perfectly ordered crystals, without zero-point energy, spin–orbit coupling or a Hubbard U. VASP gives the energies, forces and stresses, and our own optimiser moves the atoms and the cell, with the stress corrected for the finite cutoff.", "caveats": ["Spin–orbit coupling, which is left out, may narrow this gap. In our tests on 266 insulators with bismuth, pooled over methods from PBE and r²SCAN to hybrids and G₀W₀, it took 0.45 eV off the gap in the median, and up to 1.7.", "The real crystal is cubic, with Pb and Bi mixed on one site. This is an ordered model of it."]}, "values": {"volume_Å3_per_atom": 15.17, "density_g_per_cm3": 6.43, "formation_energy_eV_per_atom": -2.008, "band_gap_eV": 3.53, "least_direct_gap_eV": 3.6, "magnetic_order": "none"}, "structure": {"cell": {"a": 10.492, "b": 14.802, "c": 9.083, "beta": 125.17}, "sites": [["Pb", "4a", 0, 0.0033, 0], ["Pb", "4a", 0.0772, 0.4311, 0.8687], ["Pb", "4a", 0.1169, 0.2505, 0.2208], ["Bi", "4a", 0.3313, 0.1701, 0.8614], ["P", "4a", 0.2517, 0.3687, 0.6153], ["P", "4a", 0.3147, 0.0617, 0.4896], ["P", "4a", 0.4503, 0.3114, 0.2356], ["O", "4a", 0.0466, 0.1329, 0.6832], ["O", "4a", 0.082, 0.3402, 0.4537], ["O", "4a", 0.1526, 0.0732, 0.3087], ["O", "4a", 0.2548, 0.4003, 0.7803], ["O", "4a", 0.2794, 0.346, 0.133], ["O", "4a", 0.2939, 0.0688, 0.6478], ["O", "4a", 0.3041, 0.4455, 0.545], ["O", "4a", 0.3562, 0.2824, 0.668], ["O", "4a", 0.3844, 0.0355, 0.0089], ["O", "4a", 0.4328, 0.1321, 0.5087], ["O", "4a", 0.4511, 0.2099, 0.186], ["O", "4a", 0.5322, 0.323, 0.442]], "relaxed_in": "rVV10", "starting_structure": "a calculated one from the Materials Project", "before_relaxation": {"space_group": "Cc", "cell": {"a": 10.587, "b": 14.959, "c": 9.133, "beta": 125.32}, "sites": [["Pb", "4a", 0, 0.0028, 0], ["Pb", "4a", 0.0849, 0.427, 0.8633], ["Pb", "4a", 0.1113, 0.2498, 0.2033], ["Bi", "4a", 0.339, 0.1659, 0.8565], ["P", "4a", 0.2539, 0.3718, 0.611], ["P", "4a", 0.3186, 0.0629, 0.4808], ["P", "4a", 0.4476, 0.31, 0.2259], ["O", "4a", 0.0512, 0.1249, 0.7032], ["O", "4a", 0.0855, 0.3457, 0.4472], ["O", "4a", 0.168, 0.0782, 0.293], ["O", "4a", 0.2547, 0.4061, 0.771], ["O", "4a", 0.2728, 0.3321, 0.095], ["O", "4a", 0.2838, 0.076, 0.6251], ["O", "4a", 0.3099, 0.4476, 0.5456], ["O", "4a", 0.3568, 0.2863, 0.668], ["O", "4a", 0.3775, 0.0361, 0.0036], ["O", "4a", 0.448, 0.1262, 0.515], ["O", "4a", 0.4724, 0.2127, 0.1838], ["O", "4a", 0.4931, 0.3193, 0.42]]}}, "notes_on_the_results": {"notes": ["Relaxed Pb₃Bi(PO₄)₃: space group Cc, 38 atoms in the primitive cell, 15.17 Å³ per atom, 6.43 g/cm³", "Neighbours: Pb1, Pb2 and Pb3 have 6 O at 2.41 to 2.77 Å [more O from 3.17 Å]. Bi has 6 O at 2.26 to 2.54 Å. P1, P2 and P3 have 4 O at 1.55 to 1.58 Å. O1, O2, O6, O9 and O11 have 1 P at 1.57 to 1.58 Å, 1 Pb at 2.48 to 2.77 Å and 1 Bi at 2.26 to 2.52 Å. O3, O4, O5, O7, O10 and O12 have 1 P at 1.55 to 1.56 Å and 2 Pb at 2.41 to 2.71 Å. O8 has 1 P at 1.57 Å, 1 Pb at 2.54 Å and 1 Bi at 2.54 Å.", "Formation energy: −2.008 eV per atom, from fcc Pb (space group Fm-3m), rhombohedral Bi (space group R-3m), black P (space group Cmce; measured enthalpies usually start from red P or else from white P, which lies higher) and O₂ molecules.", "Magnetism: no moments survive from a start with parallel spins.", "Band gap (rVV10): 3.53 eV, indirect, from the zone-boundary point k = (1, 0, −0.5) to a point near k = (0.07, 0.4, 0.12). The least direct gap is 3.60 eV, at a point near k = (0.05, 1, −0.44). Spin–orbit coupling, which is left out, may narrow this gap. In our tests on 266 insulators with bismuth, pooled over methods from PBE and r²SCAN to hybrids and G₀W₀, it took 0.45 eV off the gap in the median, and up to 1.7. Here k is in the reciprocal axes of the conventional cell."]}, "run_times": {"this_calculation": ["The learned potential PET-MAD, first guess at the structure, which DFT may not use (38 atoms): 12 s on 4 vCPUs (Intel Xeon).", "VASP, rVV10 single point, 2 runs (38 atoms): 3.1 min (2×2×2 k-mesh, spin-polarised, light settings) and 12 min (36 k-points) on 32 vCPUs (AMD EPYC).", "The learned potential PET-OMat, finite-difference Hessian to precondition DFT's relaxation (38 atoms): 15 s on 4 vCPUs (Intel Xeon).", "VASP, rVV10 relaxation (38 atoms, 2×2×2 k-mesh, 10 steps): 27 min on 32 vCPUs (AMD EPYC).", "VASP, rVV10 single point with band energies (38 atoms, 3×3×3 k-mesh, bands at 133 k-points): 25 min on 32 vCPUs (AMD EPYC).", "Together these used 36 vCPU-hours."]}}